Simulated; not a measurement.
{"formula": "ScBO3", "space_group": "R-3c", "property": "band gap", "method": {"name": "HSE06, without phonons or spin–orbit coupling, but for the values that name the coupling", "program": "dft"}, "notes": ["Coordinates of k are in the reciprocal axes of the conventional cell."], "structure": {"cell": {"a": 4.763, "c": 15.301}, "sites": [["Sc", "6b", 0, 0, 0], ["B", "6a", 0, 0, 0.25], ["O", "18e", 0.2893, 0, 0.25]], "relaxed_in": "r²SCAN", "starting_structure": "a measured one from the Crystallography Open Database"}, "values": {"band_gap_eV": 6.3, "gap_type": "direct", "valence_top_at": "zone-boundary point k = (0, 0.5, 1)", "conduction_bottom_at": "zone-boundary point k = (0, 0.5, 1)", "least_direct_gap_eV": 6.3, "band_gap_with_spin_orbit_eV": 6.3}, "ground_state": {"method": "r²SCAN", "program": "dft", "energy_above_hull_meV_per_atom": 0, "band_gap_eV": 4.81, "magnetic_order": "none"}, "notes_on_the_results": {"notes": ["Spin–orbit coupling doesn't change the gap in r²SCAN on this structure, and so is taken not to change HSE06's."], "on_the_method": {"known_error": "In our tests on 19 crystals other than halides to which it gave over 6 eV, HSE06 missed the measured gap, mostly an edge of absorption, by 0.65 eV on average, and was usually too narrow."}}, "run_times": {"this_property": ["HSE06 single point with band energies (10 atoms, 4×4×4 k-mesh, bands at 1 k-point): 26 s on 16 vCPUs (Intel Xeon).", "r²SCAN+SOC single point with band energies (10 atoms, 108 k-points, with a search for the band edges): 24 s on 16 vCPUs (Intel Xeon).", "Together these used 13 vCPU-minutes.", "Of these, the runs added for a study of the band edges with spin–orbit coupling used 6.4 vCPU-minutes."]}}